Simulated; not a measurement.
{"formula": "NaBa3Y3Si6O20", "space_group": "Ama2", "property": "elastic stiffness", "method": {"name": "r²SCAN, from the stresses under strains of about 1% with the atoms relaxed, at 0 K", "program": "dft", "known_error": "In our tests of r²SCAN on semiconductors and insulators without moments, the bulk modulus was typically 6% from the measured one (167 crystals), and the shear modulus 4%, mostly too high (57)."}, "notes": ["The constants are the independent ones, in Voigt's notation, with x along a and y in the plane of a and b.", "The first three moduli are a polycrystal's, as Hill's means of Reuss's and Voigt's bounds, and they give the sound speeds and the Debye temperature. The hydrostatic bulk modulus is a single crystal's, in the limit of zero pressure. The minimum conductivity is Cahill's estimate of what vibrations alone would carry in the same solid fully disordered, at high temperature, and isn't the crystal's.", "An elastically stable crystal can still have unstable vibrations.", "The remaining notes are on the crystal's structure and ground state.", "The gap in r²SCAN is typically 20 to 30% too narrow, by our tests."], "structure": {"cell": {"a": 14.692, "b": 23.703, "c": 5.516}, "sites": [["Na", "4b", 0.25, 0.1113, -0.003], ["Ba", "4b", 0.25, 0.4199, 0.0658], ["Ba", "8c", 0.1135, 0.2567, 0.0655], ["Y", "4a", 0, 0, 0.6379], ["Y", "8c", 0.0305, 0.3905, 0.6417], ["Si", "4b", 0.25, 0.1894, 0.5463], ["Si", "4b", 0.25, 0.3214, 0.5949], ["Si", "8c", 0.0565, 0.1495, 0.6019], ["Si", "8c", 0.1384, 0.0003, 0.0762], ["O", "4b", 0.25, 0.0118, 0.0765], ["O", "4b", 0.25, 0.1895, 0.2596], ["O", "4b", 0.25, 0.2524, 0.6741], ["O", "4b", 0.25, 0.3235, 0.304], ["O", "8c", 0.0009, 0.3299, 0.3355], ["O", "8c", 0.0309, 0.1879, 0.3674], ["O", "8c", 0.0351, 0.0866, 0.5076], ["O", "8c", 0.0869, 0.0568, 0.9928], ["O", "8c", 0.1066, 0.4738, 0.8332], ["O", "8c", 0.1122, 0.4522, 0.3743], ["O", "8c", 0.1614, 0.3472, 0.732], ["O", "8c", 0.1646, 0.1575, 0.6779]], "relaxed_in": "r²SCAN", "starting_structure": "a calculated one from the Materials Project"}, "values": {"bulk_modulus_GPa": 95.2, "shear_modulus_GPa": 49.0, "young_modulus_GPa": 125, "poisson_ratio": 0.28, "elastically_stable": true, "elastic_constants_GPa": {"C11": 193, "C12": 71.7, "C13": 51.2, "C22": 156, "C23": 56.2, "C33": 156, "C44": 40.4, "C55": 46.5, "C66": 52.1}, "density_g_per_cm3": 4.12, "hydrostatic_bulk_modulus_GPa": 94.6, "bulk_modulus_bounds_GPa": [94.6, 95.8], "shear_modulus_bounds_GPa": [48.4, 49.5], "universal_anisotropy_index": 0.12, "bulk_over_shear_modulus": 1.95, "young_moduli_along_x_y_z_GPa": [155, 120, 131], "linear_compressibilities_along_x_y_z_per_TPa": [2.71, 3.64, 4.22], "longitudinal_sound_speed_km_per_s": 6.24, "transverse_sound_speed_km_per_s": 3.45, "mean_sound_speed_km_per_s": 3.84, "debye_temperature_K": 469, "minimum_lattice_thermal_conductivity_W_per_m_K": 1.2}, "ground_state": {"method": "r²SCAN", "program": "dft", "energy_above_hull_meV_per_atom": 0, "magnetic_order": "none"}, "run_times": {"this_property": ["r²SCAN relaxation in a fixed cell for the elastic constants, 7 runs (66 atoms, 24 k-points): from 84 s (4 steps) to 3.4 min (7 steps) on 16 vCPUs (Intel Xeon), summing to 18 min."]}}